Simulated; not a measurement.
{"film": "MoSi2", "face": "tetragonal MoSi₂(112)", "precursor": "Mo(PF3)6", "co_reactants": ["SiCl4", "H2"], "about": "A calculated cycle of thermal atomic layer deposition (ALD), in growth on one face of the film itself, so it says nothing of nucleation on another material. Its values are calculated, and use a measurement only where they say so. The precursor and the process may never have been tried, and volatility wasn't calculated. * marks an adsorbed species, (g) a gas and (s) a solid. Formulas show which atoms are joined, and no multiple bonds.", "caveat": "In rev-vdW-DF2's tests of this slab with Cl, CO and an adatom, a finer k-mesh than the energies' moved an energy of adsorption by up to 0.02 eV (1.8%), a wider cell (where the site was the same) by 0.03 eV (2.3%), and more held layers by 0.09 eV (7.4%), where the percentages are of those energies' mean size. Its outer atoms shift off their symmetric places, in patterns that lie within 0.02 eV a cell of one another. The film is taken to be this form of the crystal, though it may grow in another, or be amorphous.", "series": ["Thermal ALD on tetragonal MoSi₂(112) with SiCl4 and then H2, in which the metal's precursor changes", "Thermal ALD on tetragonal MoSi₂(112) from Mo(PF3)6, in which the co-reactant changes", "Thermal ALD from Mo(PF3)6 and SiCl4 and then H2, in which the film or its face changes"], "conditions": "Mo(PF3)6 at 10 Pa for 2 s, then SiCl4 at 100 Pa for 10 s, then H2 at 100 Pa for 10 s, each followed by 5 s in vacuum.", "method": {"slab": "The slab was cut from the crystal at rev-vdW-DF2's lattice (a = 3.215, c = 7.867 Å), and is 8.3 Å thick, with its lowest 57% of atoms held and Si outermost. In rev-vdW-DF2 it had the lowest surface energy of 19 endings of 9 low-index faces that aren't polar, each in its smallest cell, at chemical potentials midway between those of the film's equilibria with its two neighbouring solids.", "dft": "Plane-wave PAW DFT in our DFT code. Each adsorbed fragment and each step was calculated alone on a slab about 11 to 14 Å wide. Learned potentials proposed poses and paths, and rev-vdW-DF2 gave the structures and the adsorbates' harmonic vibrations. r²SCAN+rVV10, optB88-vdW and RPBE are single points on those. optB88-vdW is close kin to rev-vdW-DF2, so their agreement shows little. RPBE has no dispersion, and can leave a molecule unbound on those structures, which acts as a false barrier to its landing, so its kinetics means little for bulky precursors.", "network": "The steps were listed by rule: the loss of each ligand, the scissions of small fragments, chosen transfers of H and of ligands, and the ways to volatile products. A step outside that list may be faster. A metal complex or silane that any of our cycles doses is taken only in the pose in which it lands, even where a step makes it on the face. Some have a form that is lower by 0.2 to about 2 eV, so such a step can be far too slow.", "rates": "Harmonic transition-state theory, on the adsorbates' own modes less a saddle's lowest, with those under 50 cm⁻¹ raised to that, and ideal gases with their full entropy. There's no tunnelling, and equivalent paths count once. Diffusion and a molecule's landing in its adsorbed state are assumed to have no barrier. An atom joins or leaves a solid, with no barrier, as a bare adatom. On a flat face a lone one usually lies well above the solid, so the last ligand may leave more easily at a real step or island. A metal atom can also do so with one of the face's O, as at a kink, and in a further run with one halogen. Either can give etching, which may or may not be real. Where DFT's layers of a compound film's own elements, or of Al or Zn, gather into islands, atoms also pass straight between those and the solids, which can speed etching as well as growth, though a step's values are a lone adatom's. Other atoms first have to leave theirs.", "simulation": "Our own mean-field rate equations, with 15 sites a nm² and nothing fitted to measurements, ran from the clean face for up to 100 cycles. Residues can go on building up for thousands, so even a growth that isn't marked as still changing may later fall, or stop. By-products never return, one with a metal, Si or B but no C or H leaves no faster than its vapour pressure in that functional allows (where it isn't also a reactant, and the calculated solids and 100 Pa of O2 can make it up; RPBE's is often many powers of ten above the others', and can give false etching), and the face keeps its structure. In a cycle, residues stay on top and block the face, and a solid that their chemical potentials favour is only noted. The precursor was also run by itself, on the steps that all its cycles on this face share, and once more with its metal's carbides, nitrides, oxides and phosphides free to grow and one atomic layer of the film within reach. Any carbon of its own can also become graphite, with no barrier, in a third such run, and in no other. In those three its own O, and its N except on a nitride, are crowded as its other fragments are. No other solid has a surface of its own, so the model can miss the growth of an oxide that ends a real window. The cycles ended sooner only where they repeated exactly, or were very slow to integrate. Any others are marked as still changing if their deposit varied by over 5% plus 0.005 atoms a nm² in the last 30, unless they swing. A swing's mean can depend on the time steps. The metal and each calculated compound of the film's two elements can grow, with no barrier to nucleation or to mixing, though a bare metal atom reaches a compound only through its pure solid, and one atomic layer of the earlier film can react in each cycle, or in the whole of a reactant's run by itself. Many windows rest on that depth. Si or B that nothing takes up stays adsorbed, so its dose limits itself by assumption. Bare foreign adatoms that are under 1e-20 a site name no solid, unless the face also holds islands of them, or bare carbon chains.", "crowding": "A fragment's binding weakens as in DFT's layers of it, or of one with the same two or more atoms other than H, and steeply beyond the densest, which a small cell can make too sharp for a large ligand. Any other, and NH3, is raised by the layer's spreading pressure times its van der Waals footprint, and if it's volatile by at most its binding. Any attraction in DFT's layers is left out, unless single atoms gather into islands. A gas with a calculated vapour pressure counts as volatile above 1e-4 Pa, a sharp switch that can itself start or stop the growth. Only this cycle's own layers lend their curves, so another cycle on this face may crowd the same fragment differently. A molecule that may lie on top of the layer takes almost no room, so one that evaporates slowly can pile up past a layer. A metal complex's saddle is raised as its reactants are, and any other by the mean of its two sides. There are no hydrogen bonds between unlike species, so NH3 and H2O are hindered too much. In 5678 of our rev-vdW-DF2 calculations of a fragment or a saddle in a layer of another, made after this rule was chosen, the mean rise was 0.52 eV, and 0.80 eV by this rule, whose mean error was 0.50 eV (77% of the rises' mean size). 40% of those layers were of O, CO, Cl or F, and 75% on pure metals. A full layer can jam, since a step's products need their whole size in it, which can give a false lack of growth. Growth can be very sensitive to those sizes: making one residue 7% smaller cut one cycle's a hundredfold, and giving fragments that differ only in H their own sizes, in place of one, moved some onsets by over 200 K, in several functionals alike. The model also assumes that H crowds only H, that bare metal atoms crowd only each other, that a co-reactant's own O, N, halogen, Si, B, Al or Zn species crowd only each other (but for O beside a halide or oxide precursor), and that all the rest crowd each other. In DFT's layers those groups do crowd each other. The assumption stands in for a real layer's defects and for reactions on top of it, so the groups' amounts can add up to more than a real face holds. One further run has a single group."}, "checks_against_measurements": ["This model missed our pass mark against published processes (70% of each outcome right, and temperatures within 50 K, better than guessing their median and 75% in order). So did an earlier version, whose cases guided its changes. It ran at its own doses, on flat faces, and is fitted to no case, but wasn't built blind to any. Growth counted, self-limited or not, at any temperature that the paper tried, unless one foreign solid stayed favoured. The figures are rev-vdW-DF2's. Its new cases are too few for a pass. Of 6 processes that grew the metal, it grew it in 3, but all of those are just old cases with one more dose. In 6 that grew an oxide or a nitride, it grew no metal, but nothing else either. For 7 precursors, its temperatures of decomposition were a mean 219 K from the published ones (42% of the absolute temperature; +162 K with its sign), or 120 K (23%; +40 K) if their carbon can become graphite, against 85 K for guessing their median. Many of the published ones are only upper bounds, and one is disputed. On the old cases, which are no test of the changes, it grew the metal in 19 of the 24 that did (RPBE in 4, and rev-vdW-DF2 in 2 if every adsorbate crowds every other), and wrongly in 3 of the 11 that didn't. It was off by 78 K (16%; +58 K) in 18 lowest reported temperatures of growth, against 47 K for guessing, and by 267 K (50%; +255 K) in 8 of decomposition, or 126 K (24%; +37 K) with graphite, against 86 K. Temperatures outside 50 to 650 °C count as those ends, and without graphite 9 of the 15 precursors didn't decompose below 650 °C. Most of the processes that grew the metal burn the ligands of Ru, Rh or Ir, and none confirms the model's growth from a chloride, or of a silicide or an aluminide.", "Against the tabulated enthalpies of 26 whole reactions of 12 precursors (halides, carbonyls and RuO₄), for each molecule of precursor, the mean absolute error was 1.57 eV (47% of the mean size) in rev-vdW-DF2, 1.59 (47%) in r²SCAN+rVV10, 1.94 (57%) in optB88-vdW and 1.76 (52%) in RPBE. Every one was too far uphill in every method, so the methods' spread doesn't show this error. VASP repeated three of them in all but RPBE, and was a further 0.05 to 0.36 eV uphill (2% to 13% of the error). In rev-vdW-DF2, 93 differences between them of over 0.3 eV (5.1 on average) were 15% off, and 95% had the right sign. So rev-vdW-DF2 missed our pass mark (0.5 eV and 15%). For 3 that burn two precursors' ligands, the mean absolute error was 5.53 eV (8.9% of the mean size) in rev-vdW-DF2, 4.46 (7.1%) in r²SCAN+rVV10, 5.67 (9.1%) in optB88-vdW and 4.88 (7.8%) in RPBE. So rev-vdW-DF2 missed our pass mark (the same).", "Against 15 barriers of small molecules on Ru, Rh, Ir and NiAl, derived from measurements (three are those of functionals that match molecular beams, one of them RPBE), the mean absolute error was 0.41 eV (46% of the mean size) in rev-vdW-DF2, 0.50 (55%) in r²SCAN+rVV10, 0.35 (39%) in optB88-vdW and 0.16 (18%) in RPBE. On average rev-vdW-DF2 put the 7 from the gas 0.56 eV (77%) too low, the 5 splittings on the surface 0.29 eV (31%) too low and the 3 recombinations 0.28 eV (22%) too high. In rev-vdW-DF2, 29 differences between them of over 0.2 eV (0.87 on average) were 58% off, and 86% had the right sign. So rev-vdW-DF2 missed our pass mark (0.2 eV and 25%, with differences under 50% off and 85% right in sign). RPBE met it. Trends between faces are barely tested. No measured case had a halogen, a precursor or a large ligand, or was on Mo or a silicide.", "Against 9 binding energies of H, O and small molecules on Ru, Rh and Ir, derived from measurements, the mean absolute error was 0.33 eV (29% of the mean size) in rev-vdW-DF2, 0.49 (43%) in r²SCAN+rVV10, 0.33 (29%) in optB88-vdW and 0.29 (25%) in RPBE. In rev-vdW-DF2, all of them were too strong. RPBE's error is mostly that of NH₃ and two alkanes, which it binds too weakly or not at all. In rev-vdW-DF2, 7 differences between them of over 0.2 eV (0.61 on average) were 25% off, and 100% had the right sign. So rev-vdW-DF2 missed our pass mark (0.2 eV and 25%, with differences under 50% off and 85% right in sign). Trends between faces are barely tested. No measured case had a halogen, a precursor or a large ligand, or was on Mo or a compound."], "this_network": {"fragments": 63, "steps": {"with a saddle": 69, "with no saddle on their lowest proposed path": 4, "with an estimated top": 2, "dropped, since a fragment of theirs falls apart by itself": 2}, "layers": 11}, "how_steps_are_given": "Each functional's list is the reaction energy and the barrier (electronic, in eV), and log10 of the rate constant per second at 200, 300 and 400 °C. All are for the bare face, and count from reactants that lie apart, so crowding changes them. A rate is the constant times each reactant's coverage, and a landing's is for one site at its dose's pressure. The bonds and the prefactor are rev-vdW-DF2's, and the prefactor goes with the electronic barrier at 300 °C. The lists of fastest steps rank only scissions, chosen transfers and desorption, and not additions or most other reverse steps, which may be faster.", "cycle": {"simulation": "rev-vdW-DF2's at 400 °C", "outcome": "no growth of MoSi2", "route": "A closed route for one unit of film, which doesn't run at any useful rate. It's pieced together from the commonest steps in any of that simulation's cycles, with a preference for taking up a co-reactant and for ordinary by-products.", "net": {"reaction": "Mo(PF3)6(g) + 2 SiCl4(g) + 4 H2(g) → MoSi2(s) + 6 PF3(g) + 8 HCl(g)", "electronic energy, and free energy at 200, 300 and 400 °C with each gas at 1 bar, in eV": {"rev-vdW-DF2": [7.56, 1.57, 0.4, -0.74], "r²SCAN+rVV10": [9.17, 3.18, 2.02, 0.88], "optB88-vdW": [8.29, 2.31, 1.14, 0.0], "RPBE": [5.95, -0.04, -1.2, -2.35]}, "agreement": "The functionals disagree on the sign at 300 °C, where they differ by up to 3.22 eV, or 271% of its mean size.", "by_other_methods": {"about": "Enthalpy at 298 K, partly from measurement. The gases and the solid's free atoms are in each method, in Gaussians, with rev-vdW-DF2's vibrations. The atoms condense by their elements' measured enthalpies of sublimation (CRC Handbook, 2000), and a compound forms from its elements in rev-vdW-DF2. It has no spin–orbit coupling, whose lowering of a heavy atom would put deposition further downhill. No rate or simulation uses it. Against the tabulated enthalpies of 12 reductions of gaseous halides and oxides by H₂, the mean absolute error was 0.46 eV (20% of the mean size) in ωB97M-V, 0.55 (23%) in ωB97M(2) and 0.35 (15%) in CCSD(T). So ωB97M-V missed our pass mark (0.5 eV and 15%). On the 26 reactions by which the slabs' methods were checked, the mean absolute error was 0.72 eV (21% of the mean size) in ωB97M-V, 0.85 (25%) in ωB97M(2) and 0.32 (9.4%) in CCSD(T). On the 3 that burn ligands, the mean absolute error was 1.68 eV (2.7% of the mean size) in ωB97M-V, 1.68 (2.7%) in ωB97M(2) and 0.32 (2.1%) in CCSD(T) (on the 1 that gave a value). No scored case had Rh or Ir.", "enthalpy_at_25_°C_eV": {"ωB97M-V": 6.92, "ωB97M(2)": 7.49}}}, "doses": [{"dose": "Mo(PF3)6", "sum": "Mo(PF3)6(g) + 2 Si* → MoSi2(s) + 6 PF3(g)", "steps": [{"step": "Mo(PF3)6(g) → Mo(PF3)6*", "rev-vdW-DF2": [-0.51, 0.0, 3.5, 2.9, 2.4], "r²SCAN+rVV10": [-0.64, 0.0, 3.5, 3.5, 3.4], "optB88-vdW": [-0.73, 0.0, 3.5, 3.5, 3.4], "RPBE": [0.34, 0.34, -5.5, -4.6, -3.9]}, {"step": "Mo(PF3)6* → Mo(PF3)5* + PF3*", "rev-vdW-DF2": [-0.23, 1.35, -1.1, 1.4, 3.1], "r²SCAN+rVV10": [-0.14, 1.48, -2.5, 0.2, 2.1], "optB88-vdW": [-0.24, 1.25, 0.0, 2.2, 3.9], "RPBE": [0.88, 1.63, -4.1, -1.1, 1.0], "bonds_at_the_saddle": "Mo–P 3.65 Å", "log10_prefactor": 13.2}, {"step": "Mo(PF3)5* → Mo(PF3)4* + PF3*", "rev-vdW-DF2": [-0.02, 1.31, 0.4, 2.8, 4.5], "r²SCAN+rVV10": [-0.2, 1.44, -1.0, 1.7, 3.5], "optB88-vdW": [0.2, 1.29, 0.6, 3.0, 4.7], "RPBE": [0.41, 1.07, 3.0, 4.9, 6.3], "bonds_at_the_saddle": "Mo–P 3.96 Å", "log10_prefactor": 14.3}, {"step": "Mo(PF3)4* → Mo(PF3)3* + PF3*", "rev-vdW-DF2": [-0.57, 0.35, 9.9, 10.5, 11.0], "r²SCAN+rVV10": [-0.57, 0.46, 8.8, 9.6, 10.2], "optB88-vdW": [-0.41, 0.31, 10.3, 10.9, 11.2], "RPBE": [-0.42, 0.23, 11.2, 11.6, 11.9], "bonds_at_the_saddle": "Mo–P 3.11 Å", "log10_prefactor": 13.6}, {"step": "Mo(PF3)3* → Mo(PF3)2* + PF3*", "rev-vdW-DF2": [0.2, 0.89, 4.8, 6.4, 7.5], "r²SCAN+rVV10": [0.29, 1.1, 2.5, 4.5, 6.0], "optB88-vdW": [0.21, 5.5, 7.0, 8.1], "RPBE": [0.09, 0.76, 6.1, 7.5, 8.5], "bonds_at_the_saddle": "Mo–P 3.10 Å", "log10_prefactor": 14.2}, {"step": "Mo(PF3)2* → Mo(PF3)* + PF3*", "rev-vdW-DF2": [1.3, 1.4, -0.6, 1.8, 3.6], "r²SCAN+rVV10": [1.39, 1.6, -2.6, 0.3, 2.4], "optB88-vdW": [1.31, 1.37, -0.8, 1.7, 3.5], "RPBE": [1.33, 1.33, -0.9, 1.6, 3.4], "bonds_at_the_saddle": "Mo–P 3.56 Å", "log10_prefactor": 14.2}, {"step": "Mo(PF3)* → Mo* + PF3*", "rev-vdW-DF2": [1.21, 1.36, -0.5, 1.9, 3.6], "r²SCAN+rVV10": [1.28, 1.59, -3.1, -0.1, 2.0], "optB88-vdW": [1.22, 1.29, -0.5, 1.9, 3.5], "RPBE": [1.43, 1.43, -2.8, 0.0, 1.9], "bonds_at_the_saddle": "Mo–P 3.99 Å", "log10_prefactor": 13.8}, {"step": "PF3* → PF3(g)", "times": "6", "rev-vdW-DF2": [0.4, 0.4, 13.0, 13.1, 13.1], "r²SCAN+rVV10": [0.6, 0.6, 11.4, 12.3, 12.9], "optB88-vdW": [0.38, 0.38, 13.0, 13.1, 13.1], "RPBE": [-0.29, 0.0, 13.0, 13.1, 13.1], "log10_prefactor": 16.6}, {"step": "Mo* → Mo(s)", "reaction_energy_eV": {"rev-vdW-DF2": -0.7, "r²SCAN+rVV10": -0.64, "optB88-vdW": -0.71, "RPBE": -0.48}}, {"step": "1/2 Mo(s) + Si* → 1/2 MoSi2(s)", "times": "2", "reaction_energy_eV": {"rev-vdW-DF2": -0.72, "r²SCAN+rVV10": -0.85, "optB88-vdW": -0.66, "RPBE": -0.72}}]}, {"dose": "SiCl4", "sum": "2 SiCl4(g) → 8 Cl* + 2 Si*", "steps": [{"step": "SiCl4(g) → SiCl4*", "times": "2", "rev-vdW-DF2": [-0.41, 0.0, 4.8, 4.8, 4.7], "r²SCAN+rVV10": [-0.42, 0.0, 4.8, 4.8, 4.7], "optB88-vdW": [-0.52, 0.0, 4.8, 4.8, 4.7], "RPBE": [0.23, 0.23, -0.9, -0.3, 0.2]}, {"step": "SiCl4* → SiCl3* + Cl*", "times": "2", "rev-vdW-DF2": [-1.45, 4.0, 5.5, 6.5], "r²SCAN+rVV10": [-1.54, 0.95, 2.5, 4.3, 5.5], "optB88-vdW": [-1.46, 0.87, 3.4, 5.0, 6.1], "RPBE": [-1.36, 1.13, 0.7, 2.7, 4.2], "bonds_at_the_saddle": "Si–Cl 2.16 Å", "log10_prefactor": 12.7}, {"step": "SiCl3* → SiCl2* + Cl*", "times": "2", "rev-vdW-DF2": [-0.32, 0.23, 10.1, 10.5, 10.8], "r²SCAN+rVV10": [-0.35, 0.3, 9.3, 9.8, 10.2], "optB88-vdW": [-0.26, 0.34, 8.8, 9.5, 9.9], "RPBE": [-0.12, 0.61, 6.0, 7.1, 7.9], "bonds_at_the_saddle": "Cl–Si 2.62 Å", "log10_prefactor": 12.5}, {"step": "SiCl2* → SiCl* + Cl*", "times": "2", "rev-vdW-DF2": [-0.26, 0.29, 9.4, 10.0, 10.4], "r²SCAN+rVV10": [-0.31, 0.37, 8.6, 9.3, 9.8], "optB88-vdW": [-0.18, 0.32, 9.1, 9.7, 10.1], "RPBE": [-0.37, 0.32, 9.2, 9.8, 10.2], "bonds_at_the_saddle": "Cl–Si 2.32 Å", "log10_prefactor": 12.6}, {"step": "SiCl* → Cl* + Si*", "times": "2", "rev-vdW-DF2": [-0.59, 0.3, 9.5, 10.1, 10.4], "r²SCAN+rVV10": [-0.56, 0.52, 7.2, 8.1, 8.8], "optB88-vdW": [-0.61, 0.23, 10.3, 10.7, 11.0], "RPBE": [-0.62, 0.35, 9.0, 9.6, 10.1], "bonds_at_the_saddle": "Si–Cl 2.22 Å", "log10_prefactor": 12.7}]}, {"dose": "H2", "sum": "4 H2(g) + 8 Cl* → 8 HCl(g)", "steps": [{"step": "H2(g) → H2*", "times": "4", "rev-vdW-DF2": [-0.06, 0.0, 5.8, 5.7, 5.7], "r²SCAN+rVV10": [-0.06, 0.0, 5.8, 5.7, 5.7], "optB88-vdW": [-0.08, 0.0, 5.8, 5.7, 5.7], "RPBE": [0.02, 0.02, 5.8, 5.7, 5.7]}, {"step": "H2* → 2 H*", "times": "4", "rev-vdW-DF2": [-0.98, 0.7, 3.0, 4.2, 4.9], "r²SCAN+rVV10": [-1.19, 0.66, 3.4, 4.5, 5.2], "optB88-vdW": [-1.0, 0.76, 2.4, 3.6, 4.5], "RPBE": [-0.97, 0.78, 2.2, 3.4, 4.3], "bonds_at_the_saddle": "H–H 0.95 Å", "log10_prefactor": 10.3}, {"step": "Cl* + H* → HCl*", "times": "8", "rev-vdW-DF2": [1.75, 1.96, -7.1, -3.6, -1.1], "r²SCAN+rVV10": [1.94, 2.19, -9.5, -5.5, -2.7], "optB88-vdW": [1.8, 2.05, -8.0, -4.3, -1.7], "RPBE": [1.74, 2.02, -7.7, -4.0, -1.5], "bonds_at_the_saddle": "Cl–H 1.47 Å", "log10_prefactor": 13.7}, {"step": "HCl* → HCl(g)", "times": "8", "rev-vdW-DF2": [0.27, 0.27, 11.5, 11.9, 12.1], "r²SCAN+rVV10": [0.29, 0.29, 11.3, 11.7, 12.0], "optB88-vdW": [0.3, 0.3, 11.2, 11.6, 11.9], "RPBE": [-0.01, 0.0, 13.0, 13.1, 13.1], "log10_prefactor": 14.2}]}]}, "competing_reactions": {"fastest_steps_of_each_reactant_and_ligand": {"Mo(PF3)6*": [{"step": "Mo(PF3)6* → Mo(PF3)6(g)", "rev-vdW-DF2": [0.51, 0.51, 12.9, 13.1, 13.1], "r²SCAN+rVV10": [0.64, 0.64, 11.6, 12.5, 13.1], "optB88-vdW": [0.73, 0.73, 10.6, 11.7, 12.5], "RPBE": [-0.34, 0.0, 13.0, 13.1, 13.1], "log10_prefactor": 17.6}, {"step": "Mo(PF3)6* → Mo(PF3)5* + PF3*", "values": "as above"}], "SiCl4*": [{"step": "SiCl4* → SiCl4(g)", "rev-vdW-DF2": [0.41, 0.41, 12.0, 12.5, 12.9], "r²SCAN+rVV10": [0.42, 0.42, 11.8, 12.4, 12.8], "optB88-vdW": [0.52, 0.52, 10.8, 11.6, 12.1], "RPBE": [-0.23, 0.0, 13.0, 13.1, 13.1], "log10_prefactor": 16.1}, {"step": "SiCl4* → SiCl3* + Cl*", "values": "as above"}], "H2*": [{"step": "H2* → H2(g)", "rev-vdW-DF2": [0.06, 0.06, 11.5, 11.4, 11.4], "r²SCAN+rVV10": [0.06, 0.06, 11.5, 11.5, 11.4], "optB88-vdW": [0.08, 0.08, 11.3, 11.3, 11.2], "RPBE": [-0.02, 0.0, 12.3, 12.1, 12.0], "log10_prefactor": 12.0}, {"step": "H2* → 2 H*", "values": "as above"}], "PF3*": [{"step": "PF3* → PF3(g)", "values": "as above"}, {"step": "PF3* → PF2* + F*", "rev-vdW-DF2": [-1.21, 0.04, 12.2, 12.2, 12.3], "r²SCAN+rVV10": [-1.17, 0.08, 11.7, 11.9, 12.0], "optB88-vdW": [-1.32, 0.05, 12.0, 12.1, 12.2], "RPBE": [-1.53, 0.04, 12.2, 12.2, 12.3], "bonds_at_the_saddle": "P–F 1.75 Å", "log10_prefactor": 12.6}]}, "the_precursor_alone": {"about": "One dose and purge of the precursor on the clean face at 400 °C, in rev-vdW-DF2's simulation.", "gases_given_off_less_taken_up_per_nm2": {}, "left_on_each_nm2": {}}, "by_thermodynamics": {"about": "Each reactant's most favourable overall reaction by itself or with the film, whatever its rate, among the calculated solids and this network's gases, by rev-vdW-DF2's free energy at 300 °C.", "Mo(PF3)6": {"reaction": "9/4 MoSi2(s) + Mo(PF3)6(g) → 11/4 MoP2(s) + 1/2 MoP(s) + 9/2 SiF4(g)", "electronic energy, and free energy at 200, 300 and 400 °C with each gas at 1 bar, in eV": {"rev-vdW-DF2": [-14.17, -16.69, -17.16, -17.63], "r²SCAN+rVV10": [-14.27, -16.79, -17.26, -17.73], "optB88-vdW": [-14.75, -17.27, -17.74, -18.21], "RPBE": [-13.53, -16.05, -16.52, -16.99]}, "agreement": "The functionals agree on the sign at 300 °C, where they differ by up to 1.22 eV, or 7% of its mean size."}, "SiCl4": "none", "H2": "none"}, "decomposition_in_the_gas": {"method": "Single points in Gaussian bases in our DFT code, on PBE0-D3(BJ) structures, for the single steps that a search with the learned potential OrbMol-v2 found likeliest. Saddles have transition-state theory's rates, and bonds that break without one a ceiling, from rejoining at every collision. The rates are for 10 Pa of the vapour in 100 Pa of N2, and are forward ones alone, so less is lost where the products rejoin. Surfaces, chains and routes of several steps aren't counted, and can be far faster. Against 5 measured rates of silanes' and aluminium alkyls' eliminations at high pressure, the rates were off by a mean factor of 18.1 in ωB97M-V, 19.8 in PBE0-D3(BJ) and 86.0 in r²SCAN-D4. As free-energy barriers, in ωB97M-V, 8 differences between them of over 0.2 eV (0.68 on average) were 29% off, and 100% had the right sign. So ωB97M-V missed our pass mark (tenfold, with differences under 50% off and 85% right in sign). No transition metal's rate was checked, nor the slowing at low pressure. These rates aren't in the simulation.", "Mo(PF3)6": {"fastest_at_400_°C": "Mo(PF3)6 → Mo(PF3)5 + PF3", "log10 of a ceiling on the calculated channels' forward rate per second at 200, 300 and 400 °C": {"ωB97M-V": [0.9, 4.5, 6.5], "PBE0-D3(BJ)": [0.1, 3.7, 6.2], "r²SCAN-D4": [0.7, 4.3, 6.5], "ωB97M(2)": [-0.1, 3.6, 6.1]}}, "SiCl4": {"fastest_at_400_°C": "SiCl4 → SiCl3 + Cl", "log10 of a ceiling on the calculated channels' forward rate per second at 200, 300 and 400 °C": {"ωB97M-V": [-33.7, -25.2, -19.3], "PBE0-D3(BJ)": [-31.8, -23.6, -18.0], "r²SCAN-D4": [-31.6, -23.5, -17.9], "ωB97M(2)": [-33.3, -24.9, -19.1], "CCSD(T)": [-32.7, -24.4, -18.6]}}, "H2": {"fastest_at_400_°C": "H2 → 2 H", "log10 of a ceiling on the calculated channels' forward rate per second at 200, 300 and 400 °C": {"ωB97M-V": [-39.8, -31.6, -25.8], "PBE0-D3(BJ)": [-38.0, -30.1, -24.5], "r²SCAN-D4": [-39.4, -31.3, -25.6], "ωB97M(2)": [-39.8, -31.6, -25.8], "CCSD(T)": [-40.2, -31.9, -26.1]}}}}, "simulated_growth": {"about": "Simulated every 25 °C. Growth is the metal's atoms a nm² in the last cycle, and counts from 0.15. It's unlimited, as in chemical vapour deposition, if it's over 30 or if a dose of the precursor by itself still deposits over a quarter as much after 200 to 1,900 s of it, on the shared steps, which lack any traps or routes that this cycle's add. That deposit may then still be changing, by tenfold or more. What one reactant deposits otherwise is named at about that share, and etching is a net loss of the metal. Such rates assume an endless supply of gas. Self-limited growth needn't be saturated, since the cycle may clear the residues that stop a reactant by itself. A window is where growth is self-limited, the metal's share of the deposit is within 9 at.% of the film's, the precursor doesn't go on depositing with its residues, and no foreign solid is named. One is named only if it's favoured at the end of every dose (in unlimited growth, of the precursor's), among the elements and the incomplete set of compounds, nearly all binary, that were calculated. The face also has to hold over one atom a nm² of each of its foreign elements, even if only in whole ligands, so a solid may be favoured within a window too. Of several, the one that gains most for each of its atoms is named, though another may be more stable. All four functionals put every checked deposition from a halide, a carbonyl or RuO4 too far uphill, by about half of its enthalpy's mean size, so a lack of growth, or etching, may be false even where they agree.", "doubt": "Near or below the simulated amounts of Si*, DFT's layers rebuild the face or react, so their saturation is unsure, and a real face may go on reacting.", "rev-vdW-DF2": {"outcomes": {"50 to 650 °C": "no growth of MoSi2"}, "°C": [100, 150, 200, 250, 300, 350, 400], "Mo in a cycle": [0, 0, 0, 0, 0, 0, 0], "Si in a cycle": [0, 0, 0, 0, 0, 0, 0], "Mo from the precursor alone": [0, 0, 0, 0, 0, 0, 0], "still_changing_in_the_last_cycle": "625 °C", "at_400_°C_where_the_cycles_give_no_growth": {"left_on_each_nm2": {"Si*": 4.3, "Cl*": 0.31, "H*": 0.096}, "most_limiting_step": "Mo(PF3)6* → Mo(PF3)5* + PF3*, in the dose and purge of Mo(PF3)6. Its barrier on the bare face is 1.35 eV. Made ten times faster both ways, it raises the growth a few cycles later from 7.5e-07 to 7.5e-06, the most of 19 tried that pile up no residue. Over the last 20 of 200 more cycles the mean growth is 7.5e-06 with that haste, and 7.5e-07 without."}}, "r²SCAN+rVV10": {"outcomes": {"50 to 650 °C": "no growth of MoSi2"}, "°C": [100, 150, 200, 250, 300, 350, 400], "Mo in a cycle": [0, 0, 0, 0, 0, 0, 0], "Si in a cycle": [0, 0, 0, 0, 0, 0, 0], "Mo from the precursor alone": [0, 0, 0, 0, 0, 0, 0], "at_400_°C_where_the_cycles_give_no_growth": {"left_on_each_nm2": {"Cl*": 1.4, "Si*": 0.92, "H*": 0.65}, "most_limiting_step": "Mo(PF3)6* → Mo(PF3)5* + PF3*, in the dose and purge of Mo(PF3)6. Its barrier on the bare face is 1.48 eV. Made ten times faster both ways, it raises the growth a few cycles later from 7.1e-07 to 7.1e-06, the most of 17 tried that pile up no residue. Over the last 20 of 200 more cycles the mean growth is 7.1e-06 with that haste, and 7.1e-07 without."}}, "optB88-vdW": {"outcomes": {"50 to 650 °C": "no growth of MoSi2"}, "°C": [100, 150, 200, 250, 300, 350, 400], "Mo in a cycle": [0, 0, 0, 0, 0, 0, 0], "Si in a cycle": [0, 0, 0, 0, 0, 0, 0], "Mo from the precursor alone": [0, 0, 0, 0, 0, 0, 0], "still_changing_in_the_last_cycle": "575 °C", "at_400_°C_where_the_cycles_give_no_growth": {"left_on_each_nm2": {"Si*": 2.2, "Cl*": 1.4, "H*": 0.27}, "most_limiting_step": "Mo(PF3)6* → Mo(PF3)5* + PF3*, in the dose and purge of Mo(PF3)6. Its barrier on the bare face is 1.25 eV. Made ten times faster both ways, it raises the growth a few cycles later from 0.00018 to 0.0018, the most of 18 tried that pile up no residue. Over the last 20 of 200 more cycles the mean growth is 0.0016 with that haste, and 0.00018 without."}}, "RPBE": {"outcomes": {"50 to 650 °C": "no growth of MoSi2"}, "°C": [100, 150, 200, 250, 300, 350, 400], "Mo in a cycle": [0, 0, 0, 0, 0, 0, 0], "Si in a cycle": [0, 0, 0, 0, 0, 0, 0], "Mo from the precursor alone": [0, 0, 0, 0, 0, 0, 0], "at_400_°C_where_the_cycles_give_no_growth": {"left_on_each_nm2": {"H*": 0.22}}}, "rev-vdW-DF2, if every adsorbate crowds every other": {"50 to 650 °C": "no growth of MoSi2"}, "rev-vdW-DF2, if a metal atom can join or leave the film with one halogen, as at a kink": {"50 to 650 °C": "no growth of MoSi2"}}, "one_simulated_cycle": {"about": "Cycle 100 of rev-vdW-DF2's simulation at 400 °C, on each nm². Only the largest amounts are given.", "doses": [{"dose": "Mo(PF3)6", "gases_given_off_less_taken_up": {"H2(g)": 0.026}, "left_after_its_purge": {"Si*": 4.3, "Cl*": 0.31}, "change_in_solids": {}}, {"dose": "SiCl4", "gases_given_off_less_taken_up": {"SiCl4(g)": -0.02, "H2(g)": 0.01}, "left_after_its_purge": {"Si*": 4.3, "Cl*": 0.39}, "change_in_solids": {}}, {"dose": "H2", "gases_given_off_less_taken_up": {"HCl(g)": 0.08, "H2(g)": -0.079}, "left_after_its_purge": {"Si*": 4.3, "Cl*": 0.31, "H*": 0.096}, "change_in_solids": {}}], "atoms_still_piling_up_in_each_cycle": {"Si": 0.019}}, "simulated_window_up_to_400_°C": {"rev-vdW-DF2": "none", "r²SCAN+rVV10": "none", "optB88-vdW": "none", "RPBE": "none", "agreement": "No functional has one.", "rev-vdW-DF2, if every adsorbate crowds every other": "none", "rev-vdW-DF2, if a metal atom can join or leave the film with one halogen, as at a kink": "none"}}